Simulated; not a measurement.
{"material": "amorphous In₉₅Sn₅ oxide", "family": "amorphous oxide semiconductors", "design": {"base": "In", "second": "Sn", "second_percent": 5, "third": null, "third_percent": 0, "fourth": null, "fourth_percent": 0}, "nominal_atomic_percent": {"In": 37.62, "O": 60.4, "Sn": 1.98}, "method": "One cell of this glass, which learned potentials quenched from the melt and DFT then relaxed. One cell's values scatter about the glass's. Springs kept the hot anions from pairing. So fast a quench leaves more disorder than a real glass has, and the composition may really crystallise or unmix. VASP then calculated the cells in r²SCAN+rVV10 at one k-point, without spin. A cell counts as relaxed if no force is over 0.15 eV/Å. A learned potential proposes how the ions follow a strain or a field, and directions in which it slides are pinned. That can leave one cell's modulus a fifth too high. The moduli are Voigt's averages, an upper bound. Neighbours are counted within 1.32 times the cation's usual distance to its three nearest anions, and their means are over the cations. The mean bond length averages each kind of bond's median. The formation energy is from the elements' crystals and molecules, whose runs had their own cutoff and k-meshes, with no correction. The electrons' responses are plain r²SCAN's. ε∞ is from our DFT code, by perturbation theory on a 3×3×3 mesh, with the cells as VASP had relaxed them. The ions' part of κ is VASP's, with Born charges from a finite field at one k-point. The spectrum is VASP's, of independent electrons on a 3×3×3 mesh, with the empty bands raised by HSE06's shift. Tauc's line is fitted where α is 30,000 to 200,000 per cm, and no gap is given where it ends well below the cells' lowest transitions. The index is at 633 nm, from our DFT code's ε∞, with that spectrum's dispersion.", "check_against_measurements": {"summary": "Against measurements on dense films and bulk glasses of oxides and oxynitrides, this method's mean error, and its root-mean-square error in a change, were: density 1% low and 5% (45 cases); Young's modulus 18% low and 21% (29 cases); index 1% high and 3% (34 cases); dielectric constant κ 3% low and 37% (76 cases); Tauc gap 13% low and 23% (31 cases, and 1 with no value). Over amorphous materials of all sorts, they were 1% high and 2% for 50 bond lengths, and 1% high and 13% for 53 coordination numbers. No formation energy or thermal conductivity was compared. Those cases had ε∞ from VASP's finite field at one k-point, so the index and κ with our DFT code's ε∞ haven't been compared with measurements.", "properties": {"density": {"bar": "met", "least_change_taken_as_resolved": "12%"}, "Young's modulus": {"bar": "missed, with an error in a change of 21% (23% among films), against a bar of 11% and 64% for predicting no change", "least_change_taken_as_resolved": "26%"}, "refractive index": {"bar": "missed, with an error in a change of 4.1% among films, against a bar of 3.5% and 19% for predicting no change", "least_change_taken_as_resolved": "7%"}, "dielectric constant κ": {"bar": "missed, with an error in a change of 37% (45% among films), against a bar of 15% and 90% for predicting no change", "least_change_taken_as_resolved": "57%"}, "mean bond length": {"bar": "missed, with an error in a change of 2.7% among films, against a bar of 2% and 22% for predicting no change", "least_change_taken_as_resolved": "4%"}, "mean coordination number": {"bar": "missed, with an error in a change of 13% (15% among films), against a bar of 10% and 69% for predicting no change", "least_change_taken_as_resolved": "17%"}}}, "atoms_in_the_cell": {"In": 38, "O": 61, "Sn": 2}, "density_g_per_cm3": 6.829, "youngs_modulus_gpa": 111.128, "mean_coordination": 5.6, "mean_bond_length_angstrom": 2.155, "formation_energy_ev_per_atom": -1.774, "static_dielectric_constant": 16.142, "refractive_index": 2.216, "bulk_modulus_gpa": 114.248, "shear_modulus_gpa": 41.531, "electronic_dielectric_constant": 4.532, "hse06_gap_between_levels_at_gamma_ev": 2.007, "failures": [], "structure_from_the_learned_potential": {"cubic_cell_side_angstrom": 11.099, "positions_angstrom": {"In": [[6.382, 9.744, 8.65], [1.561, 2.084, 7.02], [8.348, 5.768, 5.493], [0.444, 7.415, 6.132], [5.877, 8.889, 4.748], [9.486, 2.075, 7.165], [2.744, 3.124, 1.544], [10.95, 5.52, 2.592], [0.627, 2.232, 10.129], [5.541, 6.027, 3.348], [3.364, 9.853, 6.518], [9.046, 2.502, 0.693], [4.268, 3.885, 9.647], [8.156, 5.553, 1.032], [6.874, 1.879, 9.202], [4.986, 6.718, 7.499], [2.945, 8.428, 9.806], [0.346, 10.122, 8.919], [8.066, 4.742, 8.603], [2.334, 10.935, 1.437], [3.536, 0.923, 9.323], [3.48, 1.515, 4.432], [8.566, 0.157, 3.142], [9.298, 7.561, 9.139], [8.798, 8.305, 3.445], [0.104, 8.61, 1.067], [2.559, 5.976, 0.28], [0.215, 2.681, 3.891], [2.47, 7.724, 3.4], [6.012, 3.905, 6.422], [0.75, 5.162, 8.782], [0.758, 10.63, 4.511], [5.78, 7.034, 10.593], [8.004, 3.251, 3.567], [9.09, 9.606, 6.637], [8.539, 10.324, 0.074], [5.708, 1.628, 1.398], [5.507, 9.148, 1.6]], "O": [[9.872, 4.461, 0.985], [1.755, 8.852, 5.239], [10.901, 1.665, 5.613], [3.947, 7.761, 0.445], [6.085, 3.729, 8.547], [7.385, 1.577, 7.179], [6.374, 6.47, 1.504], [4.372, 5.913, 9.393], [10.685, 8.525, 7.671], [7.248, 1.39, 4.232], [7.087, 9.618, 3.102], [1.379, 9.471, 2.652], [4.299, 2.392, 2.714], [1.682, 1.041, 3.203], [2.245, 0.436, 5.869], [9.56, 9.789, 1.88], [8.549, 3.008, 9.72], [2.246, 9.392, 8.179], [9.618, 4.586, 4.042], [4.561, 8.161, 3.194], [2.098, 3.193, 5.207], [9.616, 1.985, 2.824], [5.123, 1.933, 10.442], [7.747, 6.233, 10.145], [3.527, 5.715, 3.627], [7.044, 10.038, 6.13], [7.594, 0.019, 9.53], [6.885, 5.896, 7.113], [4.92, 2.255, 5.798], [1.178, 3.9, 2.559], [8.45, 3.892, 6.615], [9.56, 7.5, 5.34], [10.074, 9.032, 10.366], [7.114, 7.171, 4.308], [1.557, 5.819, 6.953], [1.305, 6.893, 1.696], [7.255, 3.464, 1.576], [9.593, 7.054, 1.971], [9.776, 10.119, 4.603], [1.084, 6.27, 4.385], [4.254, 5.109, 6.378], [6.764, 8.965, 11.045], [7.61, 0.78, 1.239], [4.967, 8.3, 8.959], [1.571, 9.718, 10.935], [1.481, 6.892, 9.856], [1.488, 0.787, 8.814], [4.448, 10.904, 1.355], [9.914, 5.778, 8.397], [9.994, 0.082, 7.72], [4.831, 11.061, 7.916], [2.389, 1.548, 0.197], [6.645, 4.549, 4.466], [4.688, 10.776, 4.898], [7.896, 8.499, 8.024], [3.179, 2.742, 8.324], [0.085, 3.099, 8.177], [3.963, 4.491, 0.601], [10.326, 1.038, 11.043], [4.487, 8.143, 6.105], [1.501, 4.143, 10.467]], "Sn": [[6.191, 0.727, 5.849], [2.576, 5.12, 5.316]]}}, "structure_relaxed_by_dft": {"cubic_cell_side_angstrom": 11.068, "positions_angstrom": {"In": [[6.378, 9.677, 8.317], [1.491, 2.125, 6.995], [8.338, 5.751, 5.496], [0.445, 7.393, 6.102], [5.88, 8.847, 4.764], [9.434, 2.102, 7.244], [2.771, 3.151, 1.596], [10.925, 5.477, 2.533], [0.617, 2.341, 10.153], [5.515, 5.946, 3.351], [3.355, 9.859, 6.46], [9.002, 2.428, 0.662], [4.19, 3.809, 9.627], [8.148, 5.473, 1.014], [6.785, 1.804, 9.151], [4.965, 6.667, 7.542], [2.983, 8.469, 9.837], [0.285, 10.227, 9.042], [8.051, 4.717, 8.59], [2.262, 10.96, 1.432], [3.46, 0.792, 9.132], [3.449, 1.518, 4.42], [8.523, 0.138, 3.15], [9.343, 7.54, 9.107], [8.749, 8.248, 3.41], [0.079, 8.575, 1.076], [2.598, 5.966, 0.229], [0.154, 2.689, 3.911], [2.453, 7.679, 3.335], [6.005, 3.894, 6.42], [0.784, 5.209, 8.704], [0.77, 10.589, 4.494], [5.795, 6.984, 10.611], [7.965, 3.21, 3.555], [9.149, 9.608, 6.606], [8.383, 10.186, 0.101], [5.647, 1.566, 1.338], [5.43, 9.109, 1.668]], "O": [[9.887, 4.395, 0.889], [1.801, 8.825, 5.265], [10.816, 1.684, 5.65], [3.936, 7.741, 0.503], [6.044, 3.716, 8.556], [7.35, 1.597, 7.148], [6.343, 6.303, 1.509], [4.325, 5.876, 9.409], [10.826, 8.594, 7.683], [7.224, 1.365, 4.245], [7.051, 9.587, 3.132], [1.371, 9.431, 2.658], [4.32, 2.359, 2.714], [1.646, 1.048, 3.21], [2.212, 0.457, 5.868], [9.517, 9.733, 1.901], [8.526, 2.904, 9.613], [2.594, 9.857, 8.413], [9.611, 4.548, 4.007], [4.533, 8.081, 3.263], [2.059, 3.195, 5.173], [9.581, 1.946, 2.799], [5.005, 1.824, 10.358], [7.772, 6.201, 10.112], [3.487, 5.614, 3.514], [7.062, 10.023, 6.114], [7.348, 10.966, 9.571], [6.868, 5.892, 7.121], [4.899, 2.299, 5.715], [1.152, 3.866, 2.555], [8.432, 3.9, 6.598], [9.546, 7.492, 5.33], [10.001, 9.015, 10.368], [7.097, 7.127, 4.301], [1.636, 5.85, 6.908], [1.294, 6.858, 1.636], [7.253, 3.417, 1.541], [9.551, 6.99, 1.944], [9.781, 10.099, 4.599], [1.075, 6.271, 4.343], [4.29, 5.167, 6.247], [6.806, 8.77, 0.187], [7.56, 0.739, 1.232], [5.032, 8.282, 9.012], [1.513, 9.707, 10.928], [1.517, 6.956, 9.77], [1.35, 0.922, 8.802], [4.376, 10.847, 1.373], [9.909, 5.79, 8.283], [9.872, 0.104, 7.801], [4.951, 0.07, 7.679], [2.329, 1.609, 0.24], [6.649, 4.523, 4.459], [4.658, 10.739, 4.831], [7.978, 8.452, 7.944], [3.196, 2.681, 8.212], [0.06, 3.203, 8.167], [3.997, 4.466, 0.609], [10.327, 1.017, 10.969], [4.573, 8.201, 6.237], [1.615, 4.202, 10.35]], "Sn": [[6.121, 0.736, 5.852], [2.577, 5.103, 5.247]]}}, "run_times": ["r²SCAN response to a field in our DFT code, 4 runs (101 atoms): 33 to 48 s each on one H100."]}